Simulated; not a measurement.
{"material": "amorphous SiO₂/largely crystalline HfO₂ with an oxide layer of Ho, at 10.9×10¹⁴ cations/cm²", "family": "thinner and thicker dipole layers between amorphous silica and largely crystalline hafnia", "design": {"dopant": "Ho", "codopant": null, "share": 50, "cations": 12}, "added_cations_1e14_per_cm2": {"Ho": 10.88}, "method": "Learned potentials made this structure. NEP89 quenched the two films, and PET-MAD relaxed them, and then, with every mass set to 25 u, melted the middle of the stack at 5000 K, held it at 3200 K for 4.5 ps, cooled it to 1400 K in 9 ps and then to 100 K, and relaxed it. r²SCAN in our DFT code at 500 eV (PAW, Γ point, dipole correction) then relaxed it for up to 12 steps, towards 0.12 eV/Å. Atoms tagged 0 stayed where the potentials put them, and those tagged 2 moved as one body. The undoped stacks' and crystalline oxides' values were calculated beforehand in our DFT code, with the same PAW files. A threshold shift is the vacuum step of a blank, which is the same stack with a layer of HfO₂, less this stack's. The learned potential is poor for open 4f shells, so it melted Y in place of Ho, and only the DFT relaxation tells the two apart. There Ho is trivalent, with its 4f electrons held in the core, so their levels are left out of the gap. The blank's layer has as many cations as this one. What HSE06 adds to the blank is taken from a blank with eight. No cell was tested for whether bonds still join the silica to the hafnia.", "check_against_measurements": "At this dose the method failed its check. With La, Al and Y, mean shifts from the blank were 0.37 V off, where predicting no shift gives 0.29, though the three came out in the measured order. From the stack with no layer, which wasn't the check's zero, they were 0.20 V off. The measured values were interpolated or scaled from other doses, and the other elements and quantities are unchecked at this one. No measured shift was compared for Ho.", "limits": "There is no silicon channel, gate metal or fixed charge, and the layer was put at the interface by hand. The potentials have no explicit long-range electrostatics. PET-MAD's energies favour large dipoles more than r²SCAN's do, so it probably exaggerates differences between layers. The slab's free faces can set its gap. The melt's height is fixed by an assumed volume for each oxide, which the added thickness mostly repeats.", "note": "This is one small glass. Its step scatters from glass to glass by 0.6 to 1.2 V, depending on the layer, so only the mean of many is a prediction. A state's shares are as our DFT code divides it among the atoms, and another division would give other shares.", "caution": "Some of these results are doubtful; see the notes after them.", "zero_of_the_shifts": "The blank only adds HfO₂ to HfO₂, which should shift nothing, yet its vacuum step lies 0.41 ± 0.05 V from that of the stack with no layer, for an unknown cause. So the zero of these shifts is unsure by about that much, and those from the blank were mostly more negative than the measured ones.", "threshold_shift_of_all_cells_V": {"mean": -0.715, "standard_error": 0.075, "cells": 128, "mean_from_the_stack_with_no_layer": -0.305}, "r2SCAN": {"vacuum_step_hafnia_less_silica_eV": -0.835, "slab_gap_eV": 4.511, "highest_filled_state_shares": {"O": 0.95, "Si": 0.0, "Hf": 0.05, "Ho": 0.0}, "lowest_empty_state_shares": {"O": 0.62, "Si": 0.1, "Hf": 0.11, "Ho": 0.17}, "threshold_shift_V": -0.177, "largest_force_left_eV_per_angstrom": 0.048, "dopants": {"Ho": {"effective_coordination_number": 5.46, "oxygen_bond_angstrom": 2.257, "share_of_its_oxygens_on_Si": 0.59, "share_of_its_oxygens_on_Hf": 0.43}}, "Si_O_Si_bridges": 36, "oxygens_on_one_Si": 24, "O_O_bonds": 0}, "structure_from_the_learned_potentials": {"cell_angstrom": [10.5, 10.5, 30.0], "elements": "O O Si O O O O O O Si Si O Si Si Si O O O Si O O O Si O O O Si Si O O Si O O O Si O Si O O Si O O O O O Si O Si O Si Si O O Si Si Si O O O O O Si O O O O Si Si O O O O Hf O O Hf Hf O O Hf O O O Hf O O O O O O O O O Hf O O O Hf Hf O O Hf O Hf O O Hf O Hf O Hf O O O Hf O Hf Hf O O O O O Hf Hf O Hf Hf Hf Hf O O O O O O Hf O O O O Hf O O Ho Ho Ho Ho Ho O Ho O O O O Ho O O O O Ho O Ho O O Ho Ho Ho O O O O O O", "tags": "011110111000001011111011111000010110111000100010011000110110111011010101211221211111222112112222112221111222212121111222221121121111112211222222111111111111111111111111111111", "positions_angstrom": [[4.499, 5.243, 7.852], [2.16, 2.449, 9.191], [0.42, 0.336, 14.715], [5.637, 8.388, 12.407], [1.9, 10.215, 14.381], [5.368, 9.921, 7.682], [6.374, 4.654, 16.654], [10.221, 3.265, 12.13], [9.665, 7.53, 9.994], [0.792, 3.009, 8.503], [7.914, 2.068, 6.228], [8.447, 5.785, 8.362], [2.76, 0.124, 5.488], [0.438, 2.083, 5.718], [8.389, 6.582, 9.791], [2.792, 8.955, 5.074], [1.099, 9.374, 10.597], [4.093, 3.266, 11.014], [0.578, 6.614, 14.272], [8.64, 5.468, 10.998], [1.831, 1.911, 11.688], [0.823, 3.657, 5.333], [2.552, 8.751, 10.518], [6.305, 1.066, 9.697], [8.186, 8.097, 12.824], [8.952, 1.055, 10.972], [1.109, 2.726, 12.895], [3.788, 9.513, 7.875], [1.086, 4.467, 7.784], [6.609, 2.054, 5.223], [2.963, 7.455, 5.905], [2.512, 7.141, 10.148], [4.731, 3.863, 5.598], [5.914, 5.028, 11.023], [4.159, 7.906, 12.882], [4.02, 1.155, 5.069], [5.103, 3.806, 16.137], [0.138, 5.195, 19.258], [7.037, 7.328, 10.329], [8.201, 5.135, 6.905], [9.337, 1.757, 5.475], [6.716, 5.608, 6.336], [7.802, 3.152, 10.936], [8.079, 3.522, 6.932], [2.84, 0.066, 7.107], [6.01, 0.874, 8.098], [3.533, 9.527, 9.475], [5.057, 2.26, 5.756], [9.622, 5.495, 6.134], [9.338, 2.648, 10.902], [7.221, 0.783, 11.028], [3.342, 8.028, 7.382], [1.396, 0.926, 5.028], [5.08, 5.308, 6.323], [3.252, 9.755, 15.156], [7.343, 4.589, 11.58], [7.493, 1.018, 7.419], [7.946, 2.32, 15.676], [3.995, 8.436, 14.449], [1.676, 6.366, 5.922], [4.256, 0.509, 15.379], [7.041, 8.282, 11.69], [10.041, 3.069, 9.509], [4.261, 6.503, 5.525], [1.989, 4.503, 10.616], [3.168, 8.83, 12.022], [0.707, 5.04, 6.272], [2.568, 2.957, 10.663], [0.707, 1.94, 7.3], [2.238, 3.753, 13.428], [5.08, 1.998, 7.369], [0.568, 1.909, 14.175], [9.025, 4.674, 23.433], [5.569, 10.124, 21.261], [10.364, 5.137, 14.521], [3.774, 2.087, 24.539], [7.274, 2.088, 24.541], [7.246, 10.229, 19.115], [5.522, 6.036, 24.914], [5.584, 8.932, 19.395], [3.205, 2.376, 19.566], [8.843, 8.244, 17.329], [1.935, 2.972, 17.276], [9.086, 3.732, 19.763], [0.27, 8.811, 23.157], [9.026, 3.232, 24.963], [3.773, 8.81, 23.154], [9.067, 5.347, 17.104], [5.61, 2.131, 20.79], [3.777, 6.088, 22.955], [9.848, 9.984, 13.822], [5.158, 7.729, 17.783], [7.268, 8.809, 23.156], [9.018, 9.923, 23.44], [7.271, 6.09, 22.955], [9.019, 0.788, 24.913], [3.75, 5.081, 19.135], [10.398, 6.719, 17.464], [5.521, 9.926, 23.443], [7.278, 3.56, 23.147], [2.022, 3.23, 24.957], [0.428, 6.495, 20.853], [5.553, 4.953, 21.299], [8.538, 8.483, 15.044], [8.943, 4.932, 21.346], [0.274, 6.091, 22.954], [5.526, 4.676, 23.432], [5.522, 0.791, 24.92], [0.27, 7.333, 24.543], [10.402, 7.583, 15.429], [3.772, 7.334, 24.543], [9.99, 0.159, 19.04], [9.017, 8.478, 24.968], [7.512, 6.857, 15.283], [0.126, 0.993, 20.76], [1.982, 0.196, 21.194], [7.247, 6.325, 20.899], [0.272, 2.087, 24.537], [2.021, 6.034, 24.91], [3.776, 3.558, 23.145], [2.022, 0.788, 24.91], [0.269, 0.839, 22.954], [7.322, 7.732, 19.383], [7.312, 1.06, 20.741], [7.268, 7.334, 24.544], [9.091, 7.454, 21.084], [1.957, 3.994, 19.031], [2.021, 9.922, 23.438], [9.028, 8.883, 19.545], [3.715, 6.162, 20.878], [1.991, 4.841, 21.214], [8.949, 2.231, 21.172], [0.43, 2.71, 19.698], [4.144, 10.37, 19.068], [3.779, 0.839, 22.956], [2.021, 8.477, 24.966], [3.881, 0.918, 20.807], [1.719, 5.83, 17.303], [7.269, 0.84, 22.957], [0.274, 3.56, 23.143], [5.519, 8.481, 24.972], [2.025, 4.674, 23.432], [9.022, 6.036, 24.912], [5.524, 3.234, 24.958], [4.064, 5.451, 9.876], [5.581, 3.666, 19.277], [8.207, 4.487, 15.176], [3.425, 7.057, 16.529], [4.635, 4.288, 12.946], [4.83, 2.681, 17.283], [1.763, 4.296, 15.551], [3.925, 4.884, 15.819], [6.601, 1.134, 12.448], [2.098, 6.434, 14.738], [0.389, 7.206, 12.774], [0.674, 6.164, 10.927], [0.19, 7.787, 19.147], [7.702, 2.396, 18.973], [5.289, 7.455, 20.741], [7.478, 10.037, 15.669], [7.115, 6.609, 17.447], [10.467, 0.414, 16.23], [6.379, 1.142, 14.602], [5.315, 3.099, 14.687], [4.036, 6.333, 12.628], [9.844, 9.308, 11.702], [8.578, 0.838, 17.241], [3.232, 1.132, 17.492], [7.53, 9.662, 10.966], [8.989, 10.135, 21.289], [2.191, 7.416, 20.862], [7.365, 5.08, 19.31], [2.839, 9.244, 16.632], [7.154, 4.512, 13.169]]}, "structure_after_r2SCAN": {"cell_angstrom": [10.5, 10.5, 30.0], "elements": "O O Si O O O O O O Si Si O Si Si Si O O O Si O O O Si O O O Si Si O O Si O O O Si O Si O O Si O O O O O Si O Si O Si Si O O Si Si Si O O O O O Si O O O O Si Si O O O O Hf O O Hf Hf O O Hf O O O Hf O O O O O O O O O Hf O O O Hf Hf O O Hf O Hf O O Hf O Hf O Hf O O O Hf O Hf Hf O O O O O Hf Hf O Hf Hf Hf Hf O O O O O O Hf O O O O Hf O O Ho Ho Ho Ho Ho O Ho O O O O Ho O O O O Ho O Ho O O Ho Ho Ho O O O O O O", "tags": "011110111000001011111011111000010110111000100010011000110110111011010101211221211111222112112222112221111222212121111222221121121111112211222222111111111111111111111111111111", "positions_angstrom": [[4.499, 5.243, 7.852], [2.175, 2.456, 9.149], [0.292, 0.236, 14.587], [5.545, 8.396, 12.333], [1.764, 10.089, 14.255], [5.368, 9.921, 7.682], [6.23, 4.554, 16.429], [10.13, 3.166, 12.097], [9.56, 7.534, 9.966], [0.792, 3.009, 8.503], [7.914, 2.068, 6.228], [8.447, 5.785, 8.362], [2.76, 0.124, 5.488], [0.438, 2.083, 5.718], [8.302, 6.565, 9.778], [2.792, 8.955, 5.074], [1.019, 9.323, 10.487], [4.031, 3.265, 11.003], [0.449, 6.543, 14.105], [8.55, 5.453, 10.978], [1.756, 1.848, 11.591], [0.823, 3.657, 5.333], [2.492, 8.751, 10.449], [6.254, 1.072, 9.686], [8.092, 8.03, 12.712], [8.893, 1.001, 10.888], [1.035, 2.636, 12.813], [3.788, 9.513, 7.875], [1.086, 4.467, 7.784], [6.609, 2.054, 5.223], [2.963, 7.455, 5.905], [2.487, 7.142, 10.056], [4.731, 3.863, 5.598], [5.853, 4.989, 10.913], [4.073, 7.867, 12.777], [4.02, 1.155, 5.069], [4.946, 3.717, 15.944], [-0.058, 5.1, 19.017], [6.922, 7.297, 10.248], [8.201, 5.135, 6.905], [9.337, 1.757, 5.475], [6.716, 5.608, 6.336], [7.752, 3.12, 10.86], [8.079, 3.522, 6.932], [2.84, 0.066, 7.107], [6.01, 0.874, 8.098], [3.514, 9.545, 9.466], [5.057, 2.26, 5.756], [9.622, 5.495, 6.134], [9.277, 2.596, 10.841], [7.182, 0.732, 10.981], [3.342, 8.028, 7.382], [1.396, 0.926, 5.028], [5.08, 5.308, 6.323], [3.104, 9.637, 15.048], [7.26, 4.542, 11.503], [7.493, 1.018, 7.419], [7.782, 2.232, 15.524], [3.884, 8.329, 14.356], [1.676, 6.366, 5.922], [4.104, 0.392, 15.279], [6.941, 8.246, 11.606], [10.019, 3.038, 9.477], [4.261, 6.503, 5.525], [1.906, 4.483, 10.583], [3.076, 8.822, 11.962], [0.707, 5.04, 6.272], [2.516, 2.946, 10.639], [0.707, 1.94, 7.3], [2.173, 3.665, 13.315], [5.08, 1.998, 7.369], [0.514, 1.814, 14.095], [8.802, 4.562, 23.174], [5.363, 10.012, 21.001], [10.244, 5.065, 14.376], [3.55, 1.975, 24.279], [7.05, 1.976, 24.281], [7.046, 10.134, 18.846], [5.299, 5.924, 24.654], [5.386, 8.843, 19.136], [3.0, 2.284, 19.342], [8.653, 8.107, 17.124], [1.754, 2.886, 17.055], [8.874, 3.636, 19.509], [0.046, 8.698, 22.898], [8.803, 3.119, 24.703], [3.55, 8.697, 22.895], [8.876, 5.224, 16.938], [5.4, 2.023, 20.537], [3.554, 5.976, 22.696], [9.725, 9.92, 13.667], [4.995, 7.615, 17.539], [7.044, 8.696, 22.896], [8.794, 9.81, 23.181], [7.048, 5.977, 22.696], [8.795, 0.676, 24.654], [3.561, 4.985, 18.882], [10.219, 6.601, 17.266], [5.298, 9.814, 23.184], [7.054, 3.447, 22.888], [1.799, 3.117, 24.697], [0.217, 6.391, 20.617], [5.332, 4.846, 21.042], [8.393, 8.4, 14.919], [8.728, 4.83, 21.085], [0.05, 5.978, 22.694], [5.302, 4.564, 23.172], [5.299, 0.679, 24.66], [0.047, 7.221, 24.284], [10.263, 7.502, 15.256], [3.548, 7.222, 24.284], [9.785, 0.05, 18.811], [8.794, 8.365, 24.708], [7.373, 6.763, 15.099], [-0.092, 0.898, 20.513], [1.765, 0.101, 20.931], [7.023, 6.229, 20.651], [0.048, 1.974, 24.278], [1.798, 5.922, 24.65], [3.552, 3.446, 22.886], [1.798, 0.675, 24.651], [0.046, 0.727, 22.695], [7.114, 7.641, 19.153], [7.1, 0.96, 20.488], [7.045, 7.221, 24.285], [8.878, 7.351, 20.846], [1.762, 3.899, 18.816], [1.798, 9.809, 23.179], [8.826, 8.771, 19.311], [3.511, 6.062, 20.627], [1.784, 4.73, 20.952], [8.731, 2.138, 20.922], [0.217, 2.609, 19.45], [3.953, 10.291, 18.814], [3.556, 0.727, 22.697], [1.798, 8.364, 24.707], [3.674, 0.809, 20.557], [1.55, 5.732, 17.094], [7.046, 0.727, 22.698], [0.05, 3.447, 22.884], [5.295, 8.368, 24.713], [1.802, 4.561, 23.172], [8.798, 5.924, 24.652], [5.301, 3.121, 24.699], [4.007, 5.432, 9.857], [5.38, 3.573, 19.067], [8.082, 4.37, 15.04], [3.252, 6.952, 16.363], [4.559, 4.28, 12.879], [4.632, 2.616, 17.096], [1.64, 4.237, 15.369], [3.793, 4.813, 15.583], [6.574, 1.07, 12.4], [1.974, 6.366, 14.548], [0.275, 7.159, 12.614], [0.654, 6.216, 10.764], [-0.003, 7.686, 18.925], [7.489, 2.3, 18.731], [5.066, 7.354, 20.472], [7.33, 9.962, 15.536], [6.928, 6.501, 17.234], [10.297, 0.292, 16.088], [6.224, 1.05, 14.496], [5.154, 2.971, 14.518], [3.967, 6.308, 12.446], [9.747, 9.252, 11.582], [8.396, 0.756, 17.059], [3.049, 1.082, 17.29], [7.458, 9.614, 10.876], [8.765, 10.036, 21.038], [1.979, 7.305, 20.624], [7.135, 4.987, 19.066], [2.653, 9.101, 16.496], [7.012, 4.438, 13.08]]}, "notes_on_the_results": {"known_limit": "Where our DFT code holds a lanthanide's 4f shell in the core, it uses pslibrary's PAW files with an added f projector. That projector was set by agreement with VASP, so a repeat in VASP isn't wholly independent. "}, "run_times": ["melt and quench of 2 cells with the learned potential PET-MAD, 64 runs (174 atoms): 2,765 to 5,926 s each on 4 vCPUs (AMD EPYC, Intel Xeon).", "r²SCAN relaxation in our DFT code, 128 runs (174 atoms): 174 to 1,104 s each on 16 vCPUs (AMD EPYC, Intel Xeon).", "HSE06 single point in our DFT code, 4 runs (174 atoms): 585 to 1,023 s each on 16 vCPUs (AMD EPYC, Intel Xeon)."]}